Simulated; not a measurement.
{"formula": "Na3Ca2BiO6", "space_group": "Fddd", "property": "spin–orbit splittings at the band edges", "method": {"name": "r²SCAN with spin–orbit coupling", "program": "dft", "known_error": "In our tests on 11 semiconductors with no atom heavier than tellurium, r²SCAN's split-off energies were typically 5% under the measured ones (in Carrier and Wei, arXiv:cond-mat/0403409), while its gaps are usually too narrow, and its spin splittings have had only one test against measurement (Sakano et al., arXiv:1205.3005)."}, "notes": ["The bands, and so the gap, were made self-consistent with spin–orbit coupling, with no atom moved.", "The crystal has an inversion, which with time reversal keeps every level twofold, so no band's spins are split.", "Coordinates of k are in the reciprocal axes of the conventional cell.", "The remaining notes are on the crystal's structure and ground state.", "The gap in r²SCAN is typically 20 to 30% too narrow, by our tests."], "values": {"r²SCAN_gap_without_the_coupling_eV": 2.3, "r²SCAN_gap_with_the_coupling_eV": 2.33, "valence_top_at": "zone-boundary point k = (0, 1, 1)", "conduction_bottom_at": "Γ", "valence_spin_splitting_meV": 0, "valence_spin_splitting_coefficient_α_eV_Å": 0, "conduction_spin_splitting_meV": 0, "conduction_spin_splitting_coefficient_α_eV_Å": 0}, "structure": {"origin_choice": 2, "cell": {"a": 6.695, "b": 9.595, "c": 19.934}, "sites": [["Na", "8a", 0.125, 0.125, 0.125], ["Na", "16g", 0.125, 0.125, 0.2881], ["Ca", "16g", 0.125, 0.125, 0.4555], ["Bi", "8b", 0.125, 0.125, 0.625], ["O", "16f", 0.125, 0.4027, 0.125], ["O", "32h", 0.0992, 0.3711, 0.7981]], "relaxed_in": "r²SCAN", "starting_structure": "a measured one from the Crystallography Open Database"}, "ground_state": {"method": "r²SCAN", "program": "dft", "energy_above_hull_meV_per_atom": 0, "magnetic_order": "none"}, "notes_on_the_results": {"notes": ["Without the coupling, neither edge is a threefold level that lies clear of the other bands, so no split-off energy is given."]}, "run_times": {"this_property": ["r²SCAN+SOC single point with band energies (24 atoms, 32 k-points, with a search for the band edges over many further k-points): 27 s on 16 vCPUs (AMD EPYC)."]}}